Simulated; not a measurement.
{"formula": "Zn3BeS4", "space_group": "R3m", "property": "electric field gradients and quadrupole couplings", "method": {"name": "r²SCAN", "program": "dft", "known_error": "In our tests on 74 crystals, 83 quadrupole couplings of various elements lay typically 10% from the measured ones, and within 25% four times in five, though small ones can be far off."}, "notes": ["The gradients are for atoms at rest. Vzz is the tensor's principal value of largest size. A coupling is the size of eQVzz/h, for the isotope's tabulated quadrupole moment Q (Stone, IAEA, INDC(NDS)-0833, 2021). A site's number counts its element's sites in the structure's order.", "The remaining notes are on the crystal's structure and ground state.", "The gap in r²SCAN is typically 20 to 30% too narrow, by our tests."], "structure": {"cell": {"a": 3.722, "c": 36.596}, "sites": [["Zn", "3a", 0, 0, 0], ["Zn", "3a", 0, 0, 0.247], ["Zn", "3a", 0, 0, 0.494], ["Be", "3a", 0, 0, 0.7466], ["S", "3a", 0, 0, 0.1837], ["S", "3a", 0, 0, 0.4303], ["S", "3a", 0, 0, 0.6895], ["S", "3a", 0, 0, 0.9367]], "relaxed_in": "r²SCAN", "starting_structure": "a calculated one from the Materials Project"}, "values": {"sites": {"Zn1": {"Vzz_1e21_V_per_m2": 0.068, "asymmetry": 0.0, "Vzz_axis": "along c (towards a neighbouring S)", "isotope": "67Zn", "quadrupole_coupling_size_MHz": 0.2, "highest_NQR_line_MHz": 0.06}, "Zn2": {"Vzz_1e21_V_per_m2": -0.1, "asymmetry": 0.0, "Vzz_axis": "along c (towards a neighbouring S)", "isotope": "67Zn", "quadrupole_coupling_size_MHz": 0.294, "highest_NQR_line_MHz": 0.088}, "Zn3": {"Vzz_1e21_V_per_m2": -0.4, "asymmetry": 0.0, "Vzz_axis": "along c (towards a neighbouring S)", "isotope": "67Zn", "quadrupole_coupling_size_MHz": 1.19, "highest_NQR_line_MHz": 0.357}, "Be": {"Vzz_1e21_V_per_m2": -0.115, "asymmetry": 0.0, "isotope": "9Be", "quadrupole_coupling_size_MHz": 0.147, "highest_NQR_line_MHz": 0.074}, "S1": {"Vzz_1e21_V_per_m2": 1.53, "asymmetry": 0.0, "isotope": "33S", "quadrupole_coupling_size_MHz": 2.56, "highest_NQR_line_MHz": 1.28}, "S2": {"Vzz_1e21_V_per_m2": -1.08, "asymmetry": 0.0, "isotope": "33S", "quadrupole_coupling_size_MHz": 1.82, "highest_NQR_line_MHz": 0.91}, "S3": {"Vzz_1e21_V_per_m2": -0.15, "asymmetry": 0.0, "isotope": "33S", "quadrupole_coupling_size_MHz": 0.252, "highest_NQR_line_MHz": 0.126}, "S4": {"Vzz_1e21_V_per_m2": 1.49, "asymmetry": 0.0, "isotope": "33S", "quadrupole_coupling_size_MHz": 2.5, "highest_NQR_line_MHz": 1.25}}}, "ground_state": {"method": "r²SCAN", "program": "dft", "energy_above_hull_meV_per_atom": 37, "magnetic_order": "none"}, "run_times": {"this_property": ["r²SCAN single point with electric field gradients (8 atoms, 256 k-points): 10 s on 4 vCPUs (AMD EPYC)."]}}